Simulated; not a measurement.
{"title": "β-hydride elimination, on α-cristobalite SiO₂(101) with 4.9 single silanols per nm²: first Mo(NMe₂)₄ binds at O–H and loses NMe₂ as HNMe₂; and in this step the grafted group's NMe₂ gives a hydrogen to the central atom and leaves", "sort": "β-hydride elimination", "process": "Steps of this sort occur in a precursor's thermal decomposition, as in chemical vapour deposition. These molecules and this surface are one of many combinations that were calculated for comparison, and need not be a working process.", "equation": "O–Mo(NMe₂)₃* → O–MoH(NMe₂)₂* + MeN=CH₂", "notation": "A star marks what is bound to the surface. The atoms before a grafted atom count the surface's hydrogens that its ligands have taken, and it may be bonded to more. NMe₂ is dimethylamido.", "surface": "α-cristobalite SiO₂(101) with 4.9 single silanols per nm², carrying the product of O–H* + Mo(NMe₂)₄ → O–Mo(NMe₂)₃* + HNMe₂. Its Mo atom is bonded to one O of the face's own", "molecules": ["Mo(NMe₂)₄, tetrakis(dimethylamido)molybdenum"], "series": [{"series": "on α-cristobalite SiO₂(101) with 4.9 single silanols per nm²: first M(NMe₂)₄ binds at O–H and loses NMe₂ as HNMe₂; and in this step the grafted group's NMe₂ gives a hydrogen to the central atom and leaves", "what_changes": "the central atom M", "here": "Mo"}, {"series": "on α-cristobalite SiO₂(101) with 4.9 single silanols per nm²: first a precursor of Mo binds at O–H and loses NMe₂ as HNMe₂; and in this step the grafted group's NMe₂ gives a hydrogen to the central atom and leaves", "what_changes": "the rest of the precursor", "here": "Mo(NMe₂)₄"}], "method": {"slab": "The slab was cut from the bulk crystal, with two sheets of tetrahedra. Its lowest layers are held at the bulk's places, and their cut bonds are capped with H. Its top was annealed with the learned potential PET-MAD-S 1.6, and r²SCAN+rVV10 then chose among several forms. The cell has r²SCAN+rVV10's own lattice constants. For this record DFT relaxed all but the 40 held atoms of the slab's 139 (MoSi₃₂C₆H₃₃N₃O₆₄), in a periodic cell of 12.86 by 12.86 Å at 99° (1.63 nm²) that is 25 Å high.", "dft": "Plane-wave PAW DFT in our DFT code, with a cutoff of 540 eV (around which the plane waves fade out), the Γ point alone, Gaussian smearing of 0.01 eV and a dipole correction. Each gas is one molecule in a box, at the same cutoff. Structures were converged on r²SCAN+rVV10's own forces, to 0.03 eV/Å unless a doubt says otherwise, by our optimiser, in which a learned potential only chooses the next point. Each energy is then a single point with a search for lower electronic states, magnetic ones included. The values in HSE06-D3(BJ), rev-vdW-DF2, RPBE and ωB97M-V are such single points on r²SCAN+rVV10's structures, and not those methods' own minima or saddles. RPBE has no dispersion term, so can put a state that dispersion binds, as it does a large adsorbed molecule, far too high.", "search": "Paths were searched with the potential PET-MAD (PET-MAD-S 1.6, learned from r²SCAN without spin), with D3(BJ) added. From 6 choices of reacting atoms it relaxed 224 poses with the bonds half made, tried to climb from 32 of them to saddles, and drove the bonds from 20 other starts, and found 18 paths, repeats included. A second learned potential made 173 further searches for saddles. The path that is given began as the second potential's proposal. 5 of the lowest paths were then tried in DFT. The record gives one that runs downhill from the gas if there is one, and otherwise the lowest, preferring those without side reactions. Each saddle has a negative curvature in DFT, and was followed down on both sides. A lower path, or another reaction altogether, may exist.", "clusters": "A value “on a cluster” is the slab's in ωB97M-V, plus the named method's less ωB97M-V's on C2H11MoN3O, which is cut from each structure around the reacting atoms, with H on its 5 cut bonds. A gas is its own cluster. Those runs are our DFT code's, all-electron and scalar-relativistic, with the functionals in x2c-TZVPPall with added diffuse functions, and with no counterpoise correction. CCSD(T) is on restricted Hartree–Fock orbitals, with a frozen core and frozen natural orbitals, in x2c-TZVPPall, and MP2 adds the step to x2c-QZVPPall with diffuse functions, without extrapolating. Whatever the cluster leaves out, such as most of a molecule's binding by dispersion, stays the hybrid's. As a test of the cut, the change from r²SCAN+rVV10 to ωB97M-V in the barrier differs by 0.04 eV between cluster and slab, or 5% of that value.", "zero_point_terms": "They are harmonic, from the vibrations of 13 atoms at and around the reacting bonds, with all the others held. Each is for r²SCAN+rVV10's own states, and needn't suit a method whose value is between others.", "warnings": "The optimiser's points go through the program's interface for dynamics, which can warn of a trajectory's energy whenever the search jumps to an unrelated structure. A real change of electronic state at a given structure shows against its single point, and is then listed as a doubt."}, "known_errors": ["This sort of step hasn't been checked against measurements. Where 17 of our saddles' energies from the gas were set against experiments, mostly for small molecules on silicon and metals, r²SCAN+rVV10 was off by 0.38 eV on average (70% of their mean size), and too low in 16. On the same structures the error was 0.30 eV (55%) in rev-vdW-DF2, 0.28 eV (51%) in RPBE.", "In 97 random steps of this kind, searched with one potential, a second search with twice the tries found a path more than 0.1 eV lower, or one with no barrier, in 16, where barriers averaged 0.9 eV. Three slower ones hadn't ended, and neither search can find a mechanism that wasn't among its routes.", "On our structures, mostly of non-metals, VASP's single points repeated 133 of r²SCAN+rVV10's barriers to 0.008 eV on average (1% of their mean size), and 159 reaction energies to 0.012 eV (1%). A finer k-mesh moved such values by under 0.01 eV on average (under 1%), and by 0.17 eV at most.", "Energies are electronic ones, extrapolated to no smearing, with no zero-point, thermal or entropy terms and no spin–orbit coupling. They hold for this slab and coverage, and the slab's size wasn't varied for this case."], "doubts": ["Some of these results are doubtful; see the notes after them."], "reacting_bonds": {"site_and_mechanism": "from a CH₃ bonded to one N", "bonds_to_form": ["Mo112–H120"], "bonds_to_break": ["C115–H120"], "bonds_free_to_break_or_stay": ["Mo112–N114"]}, "outcome": "One saddle was found on the path. The path's largest rise is from the surface before the step to the products apart.", "values": [{"quantity": "barrier", "definition": "The energy of the saddle less that of the surface before the step.", "eV": {"r²SCAN+rVV10": 0.81, "CCSD(T) on a cluster": null, "HSE06-D3(BJ)": 1.11, "rev-vdW-DF2": 0.75, "RPBE": 1.0, "ωB97M-V": 1.19}, "agreement": "The slab's 4 methods with dispersion span 0.44 eV, or 54% of r²SCAN+rVV10's value.", "zero_point_term_to_add_eV": {"r²SCAN+rVV10": -0.11}}, {"quantity": "reverse barrier", "definition": "The energy of the saddle less that of the path's end.", "eV": {"r²SCAN+rVV10": 0.31, "CCSD(T) on a cluster": null, "HSE06-D3(BJ)": 0.18, "rev-vdW-DF2": 0.3, "RPBE": 0.2, "ωB97M-V": 0.18}, "agreement": "The slab's 4 methods with dispersion span 0.13 eV, or 42% of r²SCAN+rVV10's value.", "zero_point_term_to_add_eV": {"r²SCAN+rVV10": -0.03}}, {"quantity": "largest rise", "definition": "Each method's own largest rise from one state to a later one, between the reactants and the products, among the states that it calculated. In r²SCAN+rVV10 it's from the surface before the step to the products apart.", "eV": {"r²SCAN+rVV10": 2.15, "CCSD(T) on a cluster": null, "HSE06-D3(BJ)": 2.15, "rev-vdW-DF2": 2.02, "RPBE": 1.33, "ωB97M-V": 2.06}, "agreement": "The slab's 4 methods with dispersion span 0.13 eV, or 6% of r²SCAN+rVV10's value.", "zero_point_term_to_add_eV": {"r²SCAN+rVV10": -0.18}}, {"quantity": "reaction energy", "definition": "The energy of the products apart less that of the surface before the step. It's negative where the step releases energy. The surface after was relaxed from this path's end, and may not be in its lowest form.", "eV": {"r²SCAN+rVV10": 2.15, "CCSD(T) on a cluster": null, "HSE06-D3(BJ)": 2.15, "rev-vdW-DF2": 2.02, "RPBE": 1.33, "ωB97M-V": 2.06}, "agreement": "The slab's 4 methods with dispersion agree on the sign, and span 0.13 eV, or 6% of r²SCAN+rVV10's value. RPBE, without dispersion, has the same sign as r²SCAN+rVV10.", "zero_point_term_to_add_eV": {"r²SCAN+rVV10": -0.18}}, {"quantity": "reaction energy before anything leaves", "definition": "The energy of the path's end less that of the surface before the step.", "eV": {"r²SCAN+rVV10": 0.5, "CCSD(T) on a cluster": null, "HSE06-D3(BJ)": 0.94, "rev-vdW-DF2": 0.46, "RPBE": 0.8, "ωB97M-V": 1.02}, "agreement": "The slab's 4 methods with dispersion agree on the sign, and span 0.56 eV, or 112% of r²SCAN+rVV10's value. RPBE, without dispersion, has the same sign as r²SCAN+rVV10.", "zero_point_term_to_add_eV": {"r²SCAN+rVV10": -0.08}}, {"quantity": "desorption energy of what leaves", "definition": "The energy of the products apart less that of the path's end. It includes the surface's relaxation afterwards, and no barrier to it was searched for.", "eV": {"r²SCAN+rVV10": 1.64, "CCSD(T) on a cluster": null, "HSE06-D3(BJ)": 1.22, "rev-vdW-DF2": 1.56, "RPBE": 0.53, "ωB97M-V": 1.04}, "agreement": "The slab's 4 methods with dispersion agree on the sign, and span 0.60 eV, or 37% of r²SCAN+rVV10's value. RPBE, without dispersion, has the same sign as r²SCAN+rVV10.", "zero_point_term_to_add_eV": {"r²SCAN+rVV10": -0.1}}], "rate_constants": {"about": "log₁₀ of rates in s⁻¹ over one saddle at one site, by harmonic transition-state theory. Each takes its method's energies, and r²SCAN+rVV10's quantum vibrations of the atoms that the zero-point terms cover, with those under 50 cm⁻¹ raised to that. The spread is that of the methods with dispersion. It isn't the whole error, since tunnelling, other paths, anharmonic motion and the other atoms' entropy are left out. None is given where a barrier is too low for the theory, or from a molecule that the method binds by under 3kT. They haven't been checked against measurements, and aren't rates of growth or etching.", "tables": [{"of": "From the surface before the step over the saddle. The products lie above this saddle, so the whole step can be far slower.", "rates": [{"celsius": 100, "log10_per_second": {"r²SCAN+rVV10": 2.9, "HSE06-D3(BJ)": -1.2, "rev-vdW-DF2": 3.7, "RPBE": 0.4, "ωB97M-V": -2.2}, "spread_in_decades": 5.9}, {"celsius": 200, "log10_per_second": {"r²SCAN+rVV10": 4.9, "HSE06-D3(BJ)": 1.7, "rev-vdW-DF2": 5.5, "RPBE": 2.9, "ωB97M-V": 0.9}, "spread_in_decades": 4.6}, {"celsius": 300, "log10_per_second": {"r²SCAN+rVV10": 6.2, "HSE06-D3(BJ)": 3.6, "rev-vdW-DF2": 6.8, "RPBE": 4.6, "ωB97M-V": 2.9}, "spread_in_decades": 3.9}, {"celsius": 400, "log10_per_second": {"r²SCAN+rVV10": 7.2, "HSE06-D3(BJ)": 5.0, "rev-vdW-DF2": 7.6, "RPBE": 5.8, "ωB97M-V": 4.4}, "spread_in_decades": 3.2}]}, {"of": "Backwards from the path's end over the saddle. The molecule can desorb instead, so this doesn't rank gases by how readily they react.", "rates": [{"celsius": 100, "log10_per_second": {"r²SCAN+rVV10": 9.0, "HSE06-D3(BJ)": 10.8, "rev-vdW-DF2": 9.2, "RPBE": 10.5, "ωB97M-V": 10.8}, "spread_in_decades": 1.8}, {"celsius": 200, "log10_per_second": {"r²SCAN+rVV10": 9.8, "HSE06-D3(BJ)": 11.3, "rev-vdW-DF2": 10.0, "RPBE": 11.1, "ωB97M-V": 11.3}, "spread_in_decades": 1.5}, {"celsius": 300, "log10_per_second": {"r²SCAN+rVV10": 10.4, "HSE06-D3(BJ)": 11.6, "rev-vdW-DF2": 10.5, "RPBE": 11.4, "ωB97M-V": 11.6}, "spread_in_decades": 1.2}, {"celsius": 400, "log10_per_second": {"r²SCAN+rVV10": 10.8, "HSE06-D3(BJ)": 11.8, "rev-vdW-DF2": 10.9, "RPBE": 11.7, "ωB97M-V": 11.8}, "spread_in_decades": 1.0}]}]}, "notes": ["A separate search over sites and conformers found no product of this equation alone that lies more than 0.05 eV below this path's.", "CCSD(T) on a cluster gave no energy for the saddle, the path's end and the surface after the step. Its T₁ diagnostic of 0.029 is too large for one reference to be trusted."], "states": {"about": "All of these are r²SCAN+rVV10's, unless a key names another method. An atom's number is its place in the cell, and a bonded neighbour is any atom within about 1.3 times the sum of the covalent radii, which at a saddle can be a mere contact. Energies count from the surface before the step, with any arriving gas far away. An imaginary wavenumber is from DFT's curvature along a direction that the optimiser's model gave, so its size is a lower limit. Stiff vibrations are the harmonic ones above 1300 cm⁻¹, of the atoms around the reacting bonds alone. A slab's gap and edges are those of the whole thin slab at its k-points, surface states and underside included, so they aren't the material's own. Where a molecule has no bound empty level, its LUMO is a state of its box. The dipole is the whole cell's, and is positive where its positive end is on top.", "in_order": [{"state": "the surface before the step", "is": "a minimum", "energy_eV": 0.0, "lengths_Å": {"Mo112–H120": 3.01, "C115–H120": 1.09, "Mo112–N114": 1.93}, "bonded_neighbours_Å": {"Mo112": "N123 1.90, N114 1.93, N132 1.96, O98 1.93", "N114": "C113 1.45, C115 1.46, Mo112 1.93", "C115": "H120 1.09, H119 1.10, H121 1.10, N114 1.46", "H120": "C115 1.09"}, "bader_charges_e": {"Mo112": 1.92, "N114": -1.14, "C115": 0.37, "H120": 0.01}, "gap_eV": {"r²SCAN+rVV10": 1.62, "HSE06-D3(BJ)": 2.92}, "band_edges_from_the_vacuum_eV": {"r²SCAN+rVV10": {"highest_filled": -3.18, "lowest_empty": -1.56}, "HSE06-D3(BJ)": {"highest_filled": -4.09, "lowest_empty": -1.17}}, "dipole_e_Å": 0.56}, {"state": "the path's start", "is": "a minimum", "energy_eV": 0.0, "lengths_Å": {"Mo112–H120": 3.01, "C115–H120": 1.09, "Mo112–N114": 1.93}}, {"state": "the saddle", "is": "a saddle", "energy_eV": 0.81, "lengths_Å": {"Mo112–H120": 1.71, "C115–H120": 1.58, "Mo112–N114": 1.93}, "angles_deg": {"C115–H120–Mo112": 85, "N114–Mo112–H120": 83}, "imaginary_wavenumber_per_cm": 764, "bonded_neighbours_Å": {"Mo112": "H120 1.71, N123 1.91, N114 1.93, N132 1.99, O98 2.00, C115 2.22", "N114": "C115 1.39, C113 1.44, Mo112 1.93", "C115": "H119 1.09, H121 1.10, N114 1.39, Mo112 2.22", "H120": "Mo112 1.71"}, "bader_charges_e": {"Mo112": 1.97, "N114": -1.21, "C115": 0.33, "H120": -0.1}, "gap_eV": {"r²SCAN+rVV10": 2.09, "HSE06-D3(BJ)": 3.15}, "dipole_e_Å": 0.59, "other_bonds_since_the_reactants": "Mo112–C115 formed"}, {"state": "the path's end", "is": "a minimum", "energy_eV": 0.5, "lengths_Å": {"Mo112–H120": 1.68, "C115–H120": 2.29, "Mo112–N114": 1.91}, "bonded_neighbours_Å": {"Mo112": "H120 1.68, N114 1.91, N123 1.92, N132 1.98, O98 2.04, C115 2.14", "N114": "C115 1.39, C113 1.44, Mo112 1.91", "C115": "H119 1.09, H121 1.09, N114 1.39, Mo112 2.14", "H120": "Mo112 1.68"}, "bader_charges_e": {"Mo112": 2.13, "N114": -1.22, "C115": 0.26, "H120": -0.26}, "gap_eV": {"r²SCAN+rVV10": 2.79, "HSE06-D3(BJ)": 3.73}, "dipole_e_Å": 0.4, "other_bonds_since_the_reactants": "Mo112–C115 formed"}, {"state": "the surface after the step", "is": "a minimum", "lengths_Å": {"Mo112–H120": 1.72}, "stiff_vibrations_per_cm": [1823], "bonded_neighbours_Å": {"Mo112": "H120 1.72, N132 1.89, N123 1.90, O98 1.90", "H120": "Mo112 1.72"}, "bader_charges_e": {"Mo112": 1.78, "H120": -0.42}, "gap_eV": {"r²SCAN+rVV10": 1.53, "HSE06-D3(BJ)": 2.74}, "band_edges_from_the_vacuum_eV": {"r²SCAN+rVV10": {"highest_filled": -3.7, "lowest_empty": -2.16}, "HSE06-D3(BJ)": {"highest_filled": -4.54, "lowest_empty": -1.8}}, "dipole_e_Å": 0.64}, {"state": "the leaving gas", "is": "a molecule of C₂H₅N", "bonded_neighbours_Å": {"N114": "C115 1.26, C113 1.45", "C115": "H119 1.09, H121 1.10, N114 1.26"}, "bader_charges_e": {"N114": -1.21, "C115": 0.78}, "homo_lumo_gap_eV": {"r²SCAN+rVV10": 4.95, "HSE06-D3(BJ)": 6.16}}]}, "structures": {"about": "Positions in Å of the reacting groups and the atoms that hold them, with the vacuum along +z. The slab is periodic in its plane, so two bonded atoms may be printed a cell apart. The minima and saddles are r²SCAN+rVV10's.", "the path's start": "O98 1.34 11.33 13.79; Mo112 1.16 11.41 15.70; C113 3.32 9.80 16.99; N114 1.95 10.28 17.06; C115 1.32 9.90 18.32; H116 3.80 10.17 16.08; H117 3.34 8.70 16.96; H118 3.91 10.12 17.85; H119 1.87 10.30 19.18; H120 0.30 10.28 18.36; H121 1.30 8.81 18.43; N123 -0.66 10.92 15.96; N132 1.60 13.24 16.25", "the saddle": "O98 1.29 11.34 13.81; Mo112 1.00 11.16 15.78; C113 2.90 8.85 16.71; N114 2.27 10.14 16.82; C115 1.47 10.57 17.87; H116 3.21 8.67 15.67; H117 2.22 8.04 17.02; H118 3.79 8.80 17.34; H119 1.90 11.29 18.56; H120 0.30 11.47 17.31; H121 0.84 9.82 18.37; N123 -0.63 10.18 15.76; N132 1.47 13.06 16.15", "the path's end": "O98 1.31 11.26 13.88; Mo112 0.79 11.30 15.85; C113 2.77 8.91 16.03; N114 2.17 10.14 16.49; C115 1.47 10.38 17.66; H116 2.90 8.93 14.94; H117 2.16 8.04 16.30; H118 3.76 8.78 16.48; H119 1.94 11.00 18.42; H120 -0.16 11.89 17.10; H121 0.84 9.57 18.07; N123 -0.88 10.38 15.71; N132 1.44 13.13 16.21"}, "notes_on_the_results": {"doubts": ["The single point of the surface after the step has a force of 0.12 eV/Å, where the run that made its structure had 0.01."]}, "run_times": ["search for the lowest product with the learned potential PET-MAD and D3(BJ), 2 runs (139 to 149 atoms): 895 to 1,174 s each on 16 vCPUs (AMD EPYC).", "first guesses at the step's saddles with the learned potential PET-MAD and D3(BJ), 2 runs (139 to 149 atoms): 696 to 759 s each on 16 vCPUs (AMD EPYC).", "relaxations with a learned potential, and not DFT, 2 runs (131 to 139 atoms): 25 to 50 s each on one shared H100.", "checks of the proposed structures with the learned potential PET-MAD and D3(BJ), 3 runs (139 to 149 atoms): 99 to 744 s each on 8 vCPUs (AMD EPYC, Intel Xeon).", "r²SCAN+rVV10 relaxation in our DFT code, with the learned potential PET-MAD choosing the steps, 12 runs (112 to 139 atoms): 32 to 416 s each on 16 vCPUs (AMD EPYC, Intel Xeon).", "r²SCAN+rVV10 single point in our DFT code, with a search for lower electronic states, 15 runs (112 to 139 atoms): 43 to 1,878 s each on 16 vCPUs (AMD EPYC, Intel Xeon, Intel Xeon 6975P-C).", "r²SCAN+rVV10 relaxation of a molecule in our DFT code, with the learned potential PET-MAD choosing the steps (37 atoms): 210 s on 16 vCPUs (Intel Xeon).", "r²SCAN+rVV10 single point of a molecule in our DFT code, with a search for lower electronic states (37 atoms): 147 s on 16 vCPUs (AMD EPYC).", "search for the step's paths with the learned potential PET-MAD and D3(BJ) (139 atoms): 5,292 s on 16 vCPUs (AMD EPYC).", "searches for saddles and their ends with a learned potential, and not DFT, 3 runs (139 atoms): 34 to 77 s each on one shared H100.", "turning groups about their bonds, with no energies: 4 s on 4 vCPUs (AMD EPYC).", "r²SCAN+rVV10 search for saddles and their ends in our DFT code, with the learned potential PET-MAD choosing the steps (139 atoms): 1,130 s on 16 vCPUs (AMD EPYC).", "r²SCAN+rVV10 relaxation of a molecule in our DFT code, with the learned potential PET-MAD choosing the steps (8 atoms): 32 s on 8 vCPUs (Intel Xeon).", "r²SCAN+rVV10 single point of a molecule in our DFT code, with a search for lower electronic states (8 atoms): 90 s on 8 vCPUs (Intel Xeon).", "rev-vdW-DF2 single point of a molecule in our DFT code, with a search for lower electronic states (8 atoms): 12 s on 8 vCPUs (AMD EPYC).", "RPBE single point of a molecule in our DFT code, with a search for lower electronic states (8 atoms): 8 s on 8 vCPUs (AMD EPYC).", "HSE06-D3(BJ) single point of a molecule in our DFT code, with a search for lower electronic states (8 atoms): 14 s on 8 vCPUs (AMD EPYC).", "ωB97M-V single point of a molecule in our DFT code, with a search for lower electronic states (8 atoms): 39 s on 8 vCPUs (AMD EPYC).", "rev-vdW-DF2 single point in our DFT code, with a search for lower electronic states (139 atoms): 214 s on 16 vCPUs (AMD EPYC).", "RPBE single point in our DFT code, with a search for lower electronic states (139 atoms): 193 s on 16 vCPUs (Intel Xeon 6975P-C).", "HSE06-D3(BJ) single point in our DFT code, with a search for lower electronic states (139 atoms): 1,323 s on 16 vCPUs (AMD EPYC).", "ωB97M-V single point in our DFT code, with a search for lower electronic states (139 atoms): 5,472 s on 16 vCPUs (Intel Xeon).", "rev-vdW-DF2 single points on 3 structures in our DFT code, with a search for lower electronic states (139 atoms): 460 s on 16 vCPUs (Intel Xeon).", "RPBE single points on 3 structures in our DFT code, with a search for lower electronic states (139 atoms): 458 s on 16 vCPUs (Intel Xeon).", "HSE06-D3(BJ) single points on 3 structures in our DFT code, with a search for lower electronic states (139 atoms): 1,146 s on 16 vCPUs (AMD EPYC).", "ωB97M-V single points on 3 structures in our DFT code, with a search for lower electronic states (139 atoms): 10,322 s on 16 vCPUs (Intel Xeon).", "r²SCAN+rVV10 force constants by finite differences in our DFT code, 4 runs (131 to 139 atoms): 331 to 1,317 s each on 16 vCPUs (AMD EPYC, Intel Xeon, Intel Xeon 6975P-C).", "r²SCAN+rVV10 force constants by finite differences in our DFT code (8 atoms): 106 s on 8 vCPUs (AMD EPYC).", "single points of a molecule or a capped cluster in HSE06-D3(BJ), ωB97M-V, r²SCAN+rVV10, in a triple-zeta basis, in our DFT code, 5 runs (8 to 18 atoms): 4 to 34 s each on 8 vCPUs (AMD EPYC).", "CCSD(T) of a molecule or a capped cluster in a triple-zeta basis, with MP2 in a quadruple-zeta one, in our DFT code, 3 runs (18 atoms): 79 to 115 s each on 16 vCPUs (AMD EPYC).", "CCSD(T) of a molecule or a capped cluster in a triple-zeta basis, with MP2 in a quadruple-zeta one, in our DFT code, 2 runs (8 to 10 atoms): 10 to 56 s each on 8 vCPUs (AMD EPYC)."]}